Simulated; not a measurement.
{"series": "Binding of C₃H₄N₂, to give M(I) with 1 × pyrazole, at a net charge of +1", "what_changes": "the element M", "about": "These values are gathered from the members' own records, and the series may have further members that aren't given here. A pair of members is compared in the methods that have both. The methods disagree on it if two put it in opposite orders, each by more than any stated margin, and it's otherwise too close to tell if one is within that margin. Signs are counted likewise. A percentage is null where the mean size is within the margin. Agreement between methods doesn't show that they're right.", "quantities": [{"quantity": "log₁₀ K of binding, with 12 outer waters", "methods_and_checks": ["Single points in def2-TZVPD and SMD water, with any CCSD(T) in a local approximation (DLPNO) and near its basis limit, on B3LYP-D4's structures and vibrations of the lowest forms that a learned potential proposed, at 25 °C. Any CCSD(T) has ωB97M-V's outer waters. All methods share their arrangements, which scatter by about 6 kJ/mol a solute, so small differences between members may be chance. Against 553 binding constants that were measured, or follow from measured constants, ωB97M-V's values with 12 outer waters were 2.5 powers of ten off on average (50% of their mean size), with a mean error of +1.8. The other methods' average misses were: PBE0-D3(BJ) 3.3, r²SCAN-D4 2.9, CCSD(T) 2.5 (on 131). Between like-charged cases that differ only in the ion or the ligand, the 2741 changes were off by 67% of their measured mean size, and 92% of the 1754 of a power of ten or more had the right sign. Within one oxidation state, the 2708 changes were off by 67% of their measured mean size, and 92% of the 1736 of a power of ten or more had the right sign. The check of ωB97M-V, whose marks were 2 powers of ten, 50% and 85%, was missed."], "members": [{"member": "Cu", "note": "[Cu(H₂O)₄]⁺ + C₃H₄N₂ ⇌ [Cu(C₃H₄N₂)(H₂O)₃]⁺ + H₂O.", "ωB97M-V": 6.8, "PBE0-D3(BJ)": 7.9, "r²SCAN-D4": 8.8, "CCSD(T)": 8.5}, {"member": "Ag", "note": "[Ag(H₂O)₄]⁺ + C₃H₄N₂ ⇌ [Ag(C₃H₄N₂)(H₂O)₂]⁺ + 2 H₂O. Its record lists a doubt.", "ωB97M-V": 2.9, "PBE0-D3(BJ)": 3.8, "r²SCAN-D4": 3.6}, {"member": "Au", "note": "[Au(H₂O)₂]⁺ + C₃H₄N₂ ⇌ [Au(C₃H₄N₂)(H₂O)]⁺ + H₂O.", "ωB97M-V": 9.5, "PBE0-D3(BJ)": 10.1, "r²SCAN-D4": 9.8, "CCSD(T)": 11.0}], "agreement": {"margin": 0.5, "all methods": {"on_each_member's_sign": {"agree": 3, "disagree": 0}, "on_each_pair's_order": {"agree": 3, "disagree": 0}}, "PBE0-D3(BJ) against ωB97M-V": {"on_each_member's_sign": {"agree": 3, "disagree": 0}, "on_each_pair's_order": {"agree": 3, "disagree": 0}, "mean_difference": 0.867, "mean_absolute_difference_as_percent_of_the_mean_size": 13.5, "mean_absolute_difference_in_changes_between_members_as_percent_of_their_mean_size": 7.6}, "r²SCAN-D4 against ωB97M-V": {"on_each_member's_sign": {"agree": 3, "disagree": 0}, "on_each_pair's_order": {"agree": 3, "disagree": 0}, "mean_difference": 1.0, "mean_absolute_difference_as_percent_of_the_mean_size": 15.6, "mean_absolute_difference_in_changes_between_members_as_percent_of_their_mean_size": 25.8}, "CCSD(T) against ωB97M-V": {"on_each_member's_sign": {"agree": 2, "disagree": 0}, "on_each_pair's_order": {"agree": 1, "disagree": 0}, "mean_difference": 1.6, "mean_absolute_difference_as_percent_of_the_mean_size": 19.6, "mean_absolute_difference_in_changes_between_members_as_percent_of_their_mean_size": 7.4}}}, {"quantity": "log₁₀ K of binding, with no outer waters", "methods_and_checks": ["Single points in def2-TZVPD and SMD water, with any CCSD(T) in a local approximation (DLPNO) and near its basis limit, on B3LYP-D4's structures and vibrations of the lowest forms that a learned potential proposed, at 25 °C. Each species' form was chosen by ωB97M-V, allowing for outer waters, and so needn't be its lowest without them, or in another method. Against 553 binding constants that were measured, or follow from measured constants, ωB97M-V's values with no outer waters were 9.3 powers of ten off on average (185% of their mean size), with a mean error of +9.3. The other methods' average misses were: PBE0-D3(BJ) 10.0, r²SCAN-D4 10.1, LC-ωPBE-D3(BJ) 10.4, CCSD(T) 9.1 (on 188). Between like-charged cases that differ only in the ion or the ligand, the 2741 changes were off by 121% of their measured mean size, and 93% of the 1754 of a power of ten or more had the right sign. Within one oxidation state, the 2708 changes were off by 120% of their measured mean size, and 93% of the 1736 of a power of ten or more had the right sign. The check of ωB97M-V, whose marks were 2 powers of ten, 50% and 85%, was missed."], "members": [{"member": "Cu", "note": "[Cu(H₂O)₄]⁺ + C₃H₄N₂ ⇌ [Cu(C₃H₄N₂)(H₂O)₃]⁺ + H₂O.", "ωB97M-V": 4.6, "PBE0-D3(BJ)": 5.7, "r²SCAN-D4": 7.3, "LC-ωPBE-D3(BJ)": 6.0, "CCSD(T)": 6.3}, {"member": "Ag", "note": "[Ag(H₂O)₅]⁺ + C₃H₄N₂ ⇌ [Ag(C₃H₄N₂)(H₂O)₃]⁺ + 2 H₂O. Its record lists a doubt.", "ωB97M-V": 3.1, "PBE0-D3(BJ)": 4.0, "r²SCAN-D4": 3.6, "LC-ωPBE-D3(BJ)": 4.7, "CCSD(T)": 4.5}, {"member": "Au", "note": "[Au(H₂O)₂]⁺ + C₃H₄N₂ ⇌ [Au(C₃H₄N₂)(H₂O)]⁺ + H₂O.", "ωB97M-V": 10.7, "PBE0-D3(BJ)": 12.4, "r²SCAN-D4": 12.4, "LC-ωPBE-D3(BJ)": 12.2, "CCSD(T)": 12.2}], "agreement": {"margin": 0.5, "all methods": {"on_each_member's_sign": {"agree": 3, "disagree": 0}, "on_each_pair's_order": {"agree": 3, "disagree": 0}}, "PBE0-D3(BJ) against ωB97M-V": {"on_each_member's_sign": {"agree": 3, "disagree": 0}, "on_each_pair's_order": {"agree": 3, "disagree": 0}, "mean_difference": 1.23, "mean_absolute_difference_as_percent_of_the_mean_size": 20.1, "mean_absolute_difference_in_changes_between_members_as_percent_of_their_mean_size": 10.5}, "r²SCAN-D4 against ωB97M-V": {"on_each_member's_sign": {"agree": 3, "disagree": 0}, "on_each_pair's_order": {"agree": 3, "disagree": 0}, "mean_difference": 1.63, "mean_absolute_difference_as_percent_of_the_mean_size": 26.6, "mean_absolute_difference_in_changes_between_members_as_percent_of_their_mean_size": 28.9}, "LC-ωPBE-D3(BJ) against ωB97M-V": {"on_each_member's_sign": {"agree": 3, "disagree": 0}, "on_each_pair's_order": {"agree": 3, "disagree": 0}, "mean_difference": 1.5, "mean_absolute_difference_as_percent_of_the_mean_size": 24.5, "mean_absolute_difference_in_changes_between_members_as_percent_of_their_mean_size": 2.6}, "CCSD(T) against ωB97M-V": {"on_each_member's_sign": {"agree": 3, "disagree": 0}, "on_each_pair's_order": {"agree": 3, "disagree": 0}, "mean_difference": 1.53, "mean_absolute_difference_as_percent_of_the_mean_size": 25.0, "mean_absolute_difference_in_changes_between_members_as_percent_of_their_mean_size": 3.9}}}, {"quantity": "the product's shortest bond from the centre to that ligand, in Å", "methods_and_checks": ["B3LYP-D4 in C-PCM water, with no outer waters. Each species' form was chosen by ωB97M-V, allowing for outer waters, and so needn't be its lowest without them, or in another method."], "members": [{"member": "Cu", "note": "In [Cu(C₃H₄N₂)(H₂O)₃]⁺.", "B3LYP-D4": 1.929}, {"member": "Ag", "note": "In [Ag(C₃H₄N₂)(H₂O)₃]⁺.", "B3LYP-D4": 2.179}, {"member": "Au", "note": "In [Au(C₃H₄N₂)(H₂O)]⁺.", "B3LYP-D4": 2.007}]}]}